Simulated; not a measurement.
{"material": "MoSSe on HfSSe", "family": "stacked monolayers of transition-metal dichalcogenides", "design": {"first": "HfSSe", "second": "MoSSe"}, "what": "The band offsets of one monolayer on another. The barrier for an electron is the second sheet's conduction edge less the first's, and for a hole the first's valence edge less the second's. Where a sheet's two faces are of different elements, the one named last faces the other sheet. A polar sheet's free structure may be given either way up. No sheet's stability was tested. Structures are Cartesian, in Å.", "method": "Each free sheet is relaxed in r²SCAN+rVV10 within its structure type, after a rough relaxation in PBEsol. Its band edges against the vacuum are HSE06's, with r²SCAN's shift by spin–orbit coupling. A slightly strained common cell, relaxed in r²SCAN+rVV10, adds the dipole that joining makes. It stands for a twisted or incommensurate stack, on which the spacing and binding depend. The sheets' mixing of states and screening of each other are left out, as are excitons, and an alloy is one ordered cell. All is in VASP, without spin polarisation.", "check_against_measurements": {"summary": "Five measured barriers for electrons, all between dichalcogenides of Mo, W or Pt, were missed by 0.07 eV on average, and the difference between two that share a sheet by 0.13 eV, against 0.29 for predicting no change. Three are differences of excitons' energies that neglect their binding, so are probably too small (Baranowski 2017, Catanzaro 2023, Zhao 2024), one is converted from a valence offset (Li 2021, with Goryca 2019's gaps), and the only one from tunnelling spectra was missed by 0.26 eV (Zhang 2025). No polar sheet, no sheet of Zr, Hf or Pd, and no gap or binding energy was checked.", "properties": {"barrier for electrons": {"bar": "missed, with only five measured junctions and four independent changes, where it asks for six of each (their error in a change was 0.13 eV, against 0.29 for predicting none)", "least_change_taken_as_resolved": "0.3 eV"}}, "failed": {"barrier for holes": "an error in a change of 1.12 eV, against a bar of 0.35 and 1.07 for predicting no change, mostly through three doubtful measurements among nine"}}, "first": {"name": "HfSSe", "formula": "HfSeS", "structure_type": "octahedra, like CdI₂", "edges_against_the_facing_vacuum_eV": {"r2SCAN": {"valence": -6.143, "conduction": -4.984}, "HSE06": {"valence": -6.394, "conduction": -4.838}, "HSE06_with_spin_orbit_shift": {"valence": -6.246, "conduction": -4.835}}, "edges_in_this_cell's_zone": ["Γ", "M"], "gap_eV": 1.411, "least_direct_gap_eV": 2.289, "vacuum_rise_from_far_to_facing_side_eV": 0.069, "before_relaxing": {"symbols": ["S", "Hf", "Se"], "cell": [[3.6465, 0.0, 0.0], [-1.82325, 3.157962, 0.0], [0.0, 0.0, 17.129279]], "positions": [[-0.0, 2.105308, 7.0], [0.0, 0.0, 8.438812], [1.82325, 1.052654, 10.129279]]}, "relaxed": {"symbols": ["S", "Hf", "Se"], "cell": [[3.689182, 0.0, 0.0], [-1.844591, 3.194925, 0.0], [0.0, 0.0, 16.992775]], "positions": [[-0.0, 2.12995, 7.0], [-0.0, 0.0, 8.385896], [1.844591, 1.064975, 9.992775]]}}, "second": {"name": "MoSSe", "formula": "MoSeS", "structure_type": "trigonal prisms, like MoS₂", "edges_against_the_facing_vacuum_eV": {"r2SCAN": {"valence": -5.475, "conduction": -3.816}, "HSE06": {"valence": -5.696, "conduction": -3.662}, "HSE06_with_spin_orbit_shift": {"valence": -5.606, "conduction": -3.668}}, "edges_in_this_cell's_zone": ["K", "K"], "gap_eV": 1.938, "least_direct_gap_eV": 1.938, "vacuum_rise_from_far_to_facing_side_eV": -0.748, "before_relaxing": {"symbols": ["S", "Mo", "Se"], "cell": [[3.1571, 0.0, 0.0], [-1.57855, 2.734129, 0.0], [0.0, 0.0, 17.374148]], "positions": [[-0.0, 1.822753, 7.0], [0.0, 0.0, 8.576602], [-0.0, 1.822753, 10.374148]]}, "relaxed": {"symbols": ["S", "Mo", "Se"], "cell": [[3.239897, 0.0, 0.0], [-1.619949, 2.805833, 0.0], [0.0, 0.0, 17.215508]], "positions": [[-0.0, 1.870555, 7.0], [-0.0, 0.0, 8.522285], [-0.0, 1.870555, 10.215508]]}}, "alignment": "type II, with electrons in HfSSe and holes in MoSSe, 0.83 eV apart", "barriers_from_first_into_second_eV": {"electron": 1.112, "hole": -0.585}, "stack": {"principal_strains": [[0.0071, 0.0071], [-0.0069, -0.0069]], "spacing_A": 3.514, "rigid_binding_meV_per_A2": 15.74, "rise_of_second_sheet_by_the_dipole_eV": -0.056, "before_relaxing": {"symbols": ["S", "Hf", "Se", "S", "Hf", "Se", "S", "Hf", "Se", "S", "Mo", "Se", "S", "Mo", "Se", "S", "Mo", "Se", "S", "Mo", "Se"], "cell": [[6.434979, 0.0, 0.0], [3.21749, 5.572855, 0.0], [0.0, 0.0, 23.484283]], "positions": [[2.144993, 0.0, 7.0], [0.0, 0.0, 8.385896], [4.289986, 3.715237, 9.992775], [5.362483, 1.857618, 7.0], [3.21749, 1.857618, 8.385896], [4.289986, -0.0, 9.992775], [2.144993, 3.715237, 7.0], [6.43498, 3.715237, 8.385896], [1.072497, 1.857618, 9.992775], [3.527489, 2.027618, 16.484283], [1.918745, 2.956428, 14.961998], [3.527489, 2.027618, 13.268775], [6.744979, 2.027618, 16.484283], [5.136235, 2.956428, 14.961998], [6.744979, 2.027618, 13.268775], [5.136234, 4.814046, 16.484283], [0.31, 0.17, 14.961998], [5.136234, 4.814046, 13.268775], [8.353724, 4.814046, 16.484283], [3.52749, 0.17, 14.961998], [8.353724, 4.814046, 13.268775]]}, "relaxed": {"symbols": ["S", "Hf", "Se", "S", "Hf", "Se", "S", "Hf", "Se", "S", "Mo", "Se", "S", "Mo", "Se", "S", "Mo", "Se", "S", "Mo", "Se"], "cell": [[6.434979, 0.0, 0.0], [3.21749, 5.572855, 0.0], [0.0, 0.0, 23.723081]], "positions": [[2.145031, -0.000672, 7.0], [0.000335, 0.00016, 8.377748], [4.289333, 3.71426, 9.97722], [5.362602, 1.857762, 7.000459], [3.217282, 1.857374, 8.374932], [4.287589, 0.001799, 9.975953], [8.58007, 3.715911, 7.000313], [6.435106, 3.715492, 8.377062], [1.075943, 1.857022, 9.972485], [3.526675, 2.027256, 16.722516], [1.918818, 2.955663, 15.192407], [3.527671, 2.026762, 13.486159], [6.743908, 2.027397, 16.723081], [5.134939, 2.957365, 15.192238], [6.741397, 2.028817, 13.494128], [5.135648, 4.814023, 16.722595], [0.310388, 0.169882, 15.192504], [5.139004, 4.816539, 13.487996], [8.353193, 4.813543, 16.72277], [3.528446, 0.170081, 15.191695], [8.356334, 4.811642, 13.490246]]}}, "run_times": ["r²SCAN+rVV10 relaxation of a free sheet in VASP, on 9×9 k-points (3 atoms): 1,118 s on 16 vCPUs (AMD EPYC).", "r²SCAN and HSE06 bands of a free sheet in VASP, on 12×12 k-points (3 atoms): 145 s on 16 vCPUs (Intel Xeon).", "r²SCAN bands of a free sheet with spin–orbit coupling in VASP, on 24×24 k-points (3 atoms): 318 s on 16 vCPUs (Intel Xeon).", "r²SCAN+rVV10 relaxation of a free sheet in VASP, on 10×10 k-points (3 atoms): 259 s on 16 vCPUs (AMD EPYC).", "r²SCAN and HSE06 bands of a free sheet in VASP, on 18×18 k-points (3 atoms): 279 s on 16 vCPUs (Intel Xeon).", "r²SCAN bands of a free sheet with spin–orbit coupling in VASP, on 36×36 k-points (3 atoms): 435 s on 16 vCPUs (Intel Xeon).", "r²SCAN+rVV10 search for the stack's spacing in VASP, on 4×4 k-points (21 atoms): 635 s on 16 vCPUs (AMD EPYC).", "r²SCAN+rVV10 relaxation of the stack in VASP, on 4×4 k-points (21 atoms): 648 s on 16 vCPUs (AMD EPYC).", "r²SCAN+rVV10 energy and dipole of the stack in VASP, on 4×4 k-points (21 atoms): 333 s on 16 vCPUs (AMD EPYC).", "r²SCAN+rVV10 energy and dipole of the stack's lower sheet in VASP, on 4×4 k-points (9 atoms): 258 s on 16 vCPUs (AMD EPYC).", "r²SCAN+rVV10 energy and dipole of the stack's upper sheet in VASP, on 4×4 k-points (12 atoms): 226 s on 16 vCPUs (AMD EPYC)."]}